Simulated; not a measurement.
{"material": "amorphous Hf₆₃Zr₂₀Al₁₇ oxide", "family": "amorphous high-κ oxides", "design": {"base": "Hf", "second": "Al", "second_percent": 17, "third": "Zr", "third_percent": 20, "fourth": null, "fourth_percent": 0, "nitrogen": 0}, "nominal_atomic_percent": {"Al": 5.83, "Hf": 21.61, "O": 65.69, "Zr": 6.86}, "method": "One cell of this glass, which learned potentials quenched from the melt and DFT then relaxed. One cell's values scatter about the glass's. Springs kept the hot anions from pairing. So fast a quench leaves more disorder than a real glass has, and the composition may really crystallise or unmix. VASP then calculated the cells in r²SCAN+rVV10 at one k-point, without spin. A cell counts as relaxed if no force is over 0.15 eV/Å. A learned potential proposes how the ions follow a strain or a field, and directions in which it slides are pinned. That can leave one cell's modulus a fifth too high. The moduli are Voigt's averages, an upper bound. Neighbours are counted within 1.32 times the cation's usual distance to its three nearest anions, and their means are over the cations. The mean bond length averages each kind of bond's median. The formation energy is from the elements' crystals and molecules, whose runs had their own cutoff and k-meshes, with no correction. The electrons' responses are plain r²SCAN's. The spectrum is of independent electrons on a finer mesh, with the empty bands raised by HSE06's shift. Tauc's line is fitted where α is 30,000 to 200,000 per cm, and no gap is given where it ends well below the cells' lowest transitions. The index is at 633 nm, from ε∞ in a finite field, with that spectrum's dispersion.", "check_against_measurements": {"summary": "Against measurements on dense films and bulk glasses of oxides and oxynitrides, this method's mean error, and its root-mean-square error in a change, were: density 1% low and 5% (45 cases); Young's modulus 18% low and 21% (29 cases); index 1% high and 3% (34 cases); dielectric constant κ 3% low and 37% (76 cases); Tauc gap 13% low and 23% (31 cases, and 1 with no value). Over amorphous materials of all sorts, they were 1% high and 2% for 50 bond lengths, and 1% high and 13% for 53 coordination numbers. No formation energy or thermal conductivity was compared.", "properties": {"density": {"bar": "met", "least_change_taken_as_resolved": "12%"}, "Young's modulus": {"bar": "missed, with an error in a change of 21% (23% among films), against a bar of 11% and 64% for predicting no change", "least_change_taken_as_resolved": "26%"}, "refractive index": {"bar": "missed, with an error in a change of 4.1% among films, against a bar of 3.5% and 19% for predicting no change", "least_change_taken_as_resolved": "7%"}, "dielectric constant κ": {"bar": "missed, with an error in a change of 37% (45% among films), against a bar of 15% and 90% for predicting no change", "least_change_taken_as_resolved": "57%"}, "Tauc gap": {"bar": "missed, with an error in a change of 23%, against a bar of 9% and 39% for predicting no change", "least_change_taken_as_resolved": "26%"}, "mean bond length": {"bar": "missed, with an error in a change of 2.7% among films, against a bar of 2% and 22% for predicting no change", "least_change_taken_as_resolved": "4%"}, "mean coordination number": {"bar": "missed, with an error in a change of 13% (15% among films), against a bar of 10% and 69% for predicting no change", "least_change_taken_as_resolved": "17%"}}}, "atoms_in_the_cell": {"Al": 6, "Hf": 22, "O": 67, "Zr": 7}, "density_g_per_cm3": 7.705, "youngs_modulus_gpa": 117.92, "mean_coordination": 6.114, "mean_bond_length_angstrom": 2.073, "formation_energy_ev_per_atom": -3.61, "bulk_modulus_gpa": 100.012, "shear_modulus_gpa": 45.232, "failures": [], "structure_from_the_learned_potential": {"cubic_cell_side_angstrom": 10.826, "positions_angstrom": {"Al": [[6.544, 9.986, 6.816], [2.281, 0.539, 2.861], [0.599, 6.701, 2.169], [7.304, 9.299, 9.877], [1.29, 9.594, 0.855], [8.889, 7.534, 2.043]], "Hf": [[5.144, 7.233, 8.155], [2.564, 3.852, 2.706], [5.879, 4.138, 4.106], [6.939, 1.461, 9.322], [9.189, 10.774, 1.476], [9.369, 5.619, 4.912], [2.413, 2.968, 8.278], [10.357, 2.354, 3.369], [7.415, 1.225, 4.084], [5.186, 0.015, 1.947], [3.813, 9.017, 5.578], [3.966, 0.112, 8.38], [3.635, 8.0, 2.536], [0.011, 2.755, 0.103], [9.908, 7.753, 9.968], [4.222, 1.646, 5.327], [1.273, 0.263, 5.909], [2.868, 5.49, 10.69], [7.72, 4.68, 9.752], [4.383, 2.504, 10.814], [9.997, 10.592, 8.874], [6.208, 7.151, 0.904]], "O": [[1.268, 1.625, 4.214], [6.212, 5.504, 8.621], [8.421, 7.592, 5.266], [5.362, 0.686, 0.025], [5.405, 8.913, 1.573], [0.206, 8.852, 8.453], [10.688, 0.782, 7.167], [1.759, 5.49, 1.646], [7.321, 7.201, 2.756], [3.502, 6.592, 9.161], [9.344, 0.536, 3.591], [0.979, 2.937, 1.934], [2.968, 1.511, 9.626], [10.242, 6.878, 3.499], [6.185, 7.884, 9.799], [1.972, 4.932, 4.263], [9.125, 6.121, 9.078], [4.012, 3.2, 4.04], [8.96, 2.298, 5.248], [9.972, 4.215, 3.7], [0.285, 9.528, 5.23], [7.448, 3.264, 8.071], [1.622, 8.106, 1.836], [9.34, 9.11, 2.657], [5.963, 8.317, 6.527], [5.906, 2.785, 5.756], [9.5, 2.006, 1.47], [2.422, 9.872, 7.138], [0.952, 6.697, 9.713], [3.446, 3.885, 6.776], [8.641, 8.981, 8.796], [8.099, 0.084, 10.497], [3.504, 1.618, 1.907], [8.517, 1.029, 8.133], [0.523, 3.239, 7.638], [2.236, 9.447, 10.212], [5.144, 5.67, 6.218], [2.981, 10.779, 4.611], [7.249, 0.189, 2.279], [3.268, 9.969, 2.215], [3.935, 3.991, 9.353], [5.171, 1.89, 8.311], [4.154, 6.749, 0.972], [7.218, 5.49, 0.595], [4.939, 10.744, 6.441], [7.426, 5.231, 4.821], [10.406, 9.574, 0.125], [6.37, 10.363, 8.566], [0.148, 1.145, 9.949], [5.404, 0.756, 3.927], [0.819, 0.102, 1.936], [6.4, 3.069, 10.473], [1.359, 5.94, 7.079], [5.111, 8.63, 4.084], [3.811, 4.097, 1.1], [3.424, 7.522, 6.862], [4.203, 9.028, 8.67], [9.595, 4.788, 6.74], [2.834, 7.602, 4.403], [7.694, 10.409, 5.545], [8.084, 8.282, 0.472], [9.524, 3.666, 9.733], [2.818, 1.438, 6.919], [7.01, 2.924, 3.129], [1.401, 4.057, 9.906], [5.113, 5.914, 3.496], [10.096, 6.781, 0.989]], "Zr": [[2.899, 5.763, 5.78], [0.063, 5.173, 8.396], [2.16, 8.229, 8.637], [5.451, 3.949, 7.549], [6.417, 7.122, 4.656], [9.377, 2.613, 7.118], [9.306, 9.309, 4.638]]}}, "structure_relaxed_by_dft": {"cubic_cell_side_angstrom": 10.772, "positions_angstrom": {"Al": [[6.5, 9.951, 6.803], [2.258, 0.558, 2.851], [0.603, 6.69, 2.165], [7.252, 9.249, 9.832], [1.335, 9.598, 0.791], [8.841, 7.483, 2.044]], "Hf": [[5.131, 7.168, 8.087], [2.555, 3.828, 2.702], [5.879, 4.111, 4.051], [6.9, 1.438, 9.292], [9.158, 10.709, 1.463], [9.321, 5.614, 4.898], [2.41, 2.962, 8.221], [10.265, 2.373, 3.339], [7.363, 1.209, 4.088], [5.16, 0.015, 1.974], [3.773, 9.001, 5.548], [3.888, 0.079, 8.402], [3.605, 7.945, 2.509], [0.025, 2.72, 0.099], [9.861, 7.706, 9.927], [4.199, 1.685, 5.365], [1.256, 0.279, 5.863], [2.838, 5.477, 10.63], [7.688, 4.65, 9.751], [4.353, 2.497, 10.769], [9.936, 10.514, 8.809], [6.182, 7.12, 0.891]], "O": [[1.25, 1.647, 4.185], [6.188, 5.46, 8.634], [8.381, 7.565, 5.256], [5.337, 0.682, 0.042], [5.367, 8.86, 1.563], [0.193, 8.765, 8.382], [10.602, 0.754, 7.112], [1.775, 5.487, 1.674], [7.267, 7.196, 2.762], [3.492, 6.551, 9.101], [9.311, 0.529, 3.586], [0.964, 2.941, 1.921], [2.92, 1.54, 9.612], [10.204, 6.877, 3.5], [6.161, 7.827, 9.742], [1.913, 4.88, 4.266], [9.074, 6.078, 9.039], [4.014, 3.202, 4.02], [8.909, 2.306, 5.208], [9.844, 4.234, 3.627], [0.334, 9.457, 5.177], [7.418, 3.242, 8.04], [1.619, 8.082, 1.742], [9.324, 9.06, 2.632], [5.94, 8.287, 6.489], [5.937, 2.767, 5.704], [9.435, 1.996, 1.448], [2.392, 9.8, 7.082], [0.961, 6.659, 9.687], [3.489, 3.76, 6.663], [8.583, 8.922, 8.747], [8.069, 0.079, 10.442], [3.487, 1.63, 1.909], [8.441, 0.994, 8.069], [0.517, 3.192, 7.597], [2.268, 9.512, 10.062], [5.128, 5.656, 6.257], [2.964, 10.763, 4.595], [7.213, 0.153, 2.291], [3.23, 9.927, 2.2], [3.913, 3.988, 9.291], [5.115, 1.868, 8.289], [4.149, 6.702, 0.949], [7.242, 5.467, 0.665], [4.898, 10.704, 6.437], [7.376, 5.223, 4.807], [10.383, 9.525, 0.096], [6.315, 10.307, 8.554], [0.147, 1.123, 9.875], [5.359, 0.773, 3.931], [0.807, 0.128, 1.896], [6.363, 3.069, 10.422], [1.423, 5.827, 7.085], [5.068, 8.618, 4.049], [3.79, 4.087, 1.093], [3.397, 7.473, 6.802], [4.201, 8.943, 8.584], [9.558, 4.769, 6.706], [2.801, 7.566, 4.367], [7.651, 10.364, 5.532], [8.051, 8.254, 0.482], [9.484, 3.625, 9.665], [2.763, 1.397, 6.924], [7.004, 2.896, 3.076], [1.39, 4.037, 9.856], [5.031, 5.9, 3.522], [10.04, 6.725, 0.993]], "Zr": [[2.919, 5.714, 5.725], [0.055, 5.126, 8.374], [2.154, 8.158, 8.549], [5.456, 3.913, 7.534], [6.382, 7.121, 4.648], [9.326, 2.589, 7.088], [9.288, 9.275, 4.608]]}}, "run_times": ["melt and quench on the learned potential PET-MAD-S 1.6 (with VASP's single points, to correct its pressure), 6 runs (102 atoms): 7,606 to 7,983 s each on 4 vCPUs (AMD EPYC).", "r²SCAN+rVV10 relaxation in VASP, 6 runs (102 atoms): 493 to 1,120 s each on 16 vCPUs (AMD EPYC).", "r²SCAN response to a field in VASP, 4 runs (102 atoms): 883 to 2,262 s each on 16 vCPUs (AMD EPYC, Intel Xeon).", "r²SCAN+rVV10 force constants in VASP, 4 runs (102 atoms): 471 to 853 s each on 16 vCPUs (AMD EPYC, Intel Xeon).", "r²SCAN+rVV10 elastic constants in VASP, 6 runs (102 atoms): 780 to 1,190 s each on 16 vCPUs (AMD EPYC, Intel Xeon).", "HSE06 levels in VASP, 4 runs (102 atoms): 171 to 237 s each on 16 vCPUs (AMD EPYC, Intel Xeon).", "r²SCAN optical spectrum in VASP, 4 runs (102 atoms): 863 to 1,766 s each on 16 vCPUs (AMD EPYC)."]}